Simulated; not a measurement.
{"formula": "CsTl2LaCl6", "space_group": "R3", "property": "band gap", "method": {"name": "HSE06, without phonons or spin–orbit coupling, but for the values that name the coupling", "program": "dft", "known_error": "In our tests on ten halides of Tl or Pb, HSE06 without spin–orbit coupling missed the measured gap by 0.3 eV on average, either way."}, "notes": ["The change that spin–orbit coupling makes to the gap is from HSE06 made self-consistent with it.", "In our tests on five halides of Tl or Pb, HSE06's gap with the coupling was 0.4 to 1.0 eV narrower than the measured one.", "Coordinates of k are in the reciprocal axes of the conventional cell."], "caution": "The crystal's structure or ground state is in some doubt; see the notes after the results.", "values": {"band_gap_eV": 5.13, "gap_type": "indirect", "valence_top_at": "Γ", "conduction_bottom_at": "zone-boundary point k = (0, 0.5, 1)", "least_direct_gap_eV": 5.35, "least_direct_gap_at": "zone-boundary point k = (0, 0.5, 1)", "band_gap_with_spin_orbit_eV": 4.77, "least_direct_gap_with_spin_orbit_eV": 4.95}, "structure": {"cell": {"a": 8.113, "c": 18.8}, "sites": [["Cs", "3a", 0, 0, 0], ["Tl", "3a", 0, 0, 0.2286], ["Tl", "3a", 0, 0, 0.75], ["La", "3a", 0, 0, 0.5279], ["Cl", "9b", 0.0577, 0.713, 0.124], ["Cl", "9b", 0.0933, 0.3913, 0.2937]], "relaxed_in": "r²SCAN+rVV10", "starting_structure": "a calculated one from the Alexandria database"}, "ground_state": {"method": "r²SCAN+rVV10", "program": "dft", "energy_above_hull_meV_per_atom": 85, "band_gap_eV": 4.35, "band_gap_with_spin_orbit_eV": 4.11, "magnetic_order": "none"}, "notes_on_the_results": {"notes": ["The remaining notes are on the crystal's structure and ground state.", "The crystal's relaxation moved far from the starting structure."]}, "run_times": {"this_property": ["HSE06 single point with band energies, 2 runs (10 atoms, 16 k-points): 16 s (bands at 1 k-point) and 26 s (bands at 2 k-points) on 16 vCPUs (Intel Xeon).", "HSE06+SOC single point with band energies (10 atoms, 16 k-points, bands at 1 k-point): 44 s on 16 vCPUs (AMD EPYC).", "Together these used 23 vCPU-minutes."]}}